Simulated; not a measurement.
{"formula": "Ag2ReCl6", "space_group": "R-3", "property": "band gap and magnetic moments under pressure", "method": {"name": "r²SCAN+rVV10, from cells of slightly less and more volume with the shape and atoms relaxed, at 0 K", "program": "dft", "known_error": "In our tests of r²SCAN on nine mostly stiff crystals without moments, the gap's dE/d ln V was on average 1.0 eV from the measured one and its dE/dP 7 meV per GPa, though a soft crystal's error per GPa can be many times that, and those tests say nothing of a magnet's slopes."}, "notes": ["Its molecules, chains or layers are only weakly bound to one another, so the modulus, and any slope per GPa, is rough.", "The slopes leave out spin–orbit coupling, which can change them.", "The remaining notes are on the crystal's structure and ground state.", "Without a U, the gap in r²SCAN+rVV10 of a compound with moments on an open d shell can be several times too narrow.", "With spin–orbit coupling a gap in r²SCAN+rVV10 is usually too narrow, so it needn't be nearer the real one than the gap without.", "The magnetic orders were compared without spin–orbit coupling, which is strong on Re, and can change which is lowest.", "r²SCAN+rVV10 can choose the wrong magnetic order, or give one to a crystal that really has none."], "caution": "Some of these results are doubtful; see the notes after them.", "structure": {"cell": {"a": 6.497, "c": 16.615}, "sites": [["Ag", "6c", 0, 0, 0.2372], ["Re", "3a", 0, 0, 0], ["Cl", "18f", 0.0142, 0.399, 0.7485]], "relaxed_in": "r²SCAN+rVV10", "starting_structure": "a measured one from the Crystallography Open Database"}, "values": {"gap_slope_with_pressure_meV_per_GPa": -44.6, "gap_slope_with_log_volume_eV": 1.26, "least_direct_gap_slope_with_log_volume_eV": 0.98, "log_moment_slope_with_log_volume": 0.09, "hydrostatic_bulk_modulus_GPa": 28.1}, "ground_state": {"method": "r²SCAN+rVV10", "program": "dft", "energy_above_hull_meV_per_atom": 0, "band_gap_eV": 1.46, "band_gap_with_spin_orbit_eV": 1.32, "magnetic_order": "antiferromagnetic"}, "notes_on_the_results": {"notes": ["With 2% less and more volume (steps of 0.02 in ln V), and the shape and atoms relaxed, in the same magnetic order, the pressure changes by +0.61 and −0.52 GPa, which is a bulk modulus of 28.1 GPa. Each 1% of volume changes a by 0.27% and c by 0.45%.", "The r²SCAN+rVV10 gap changes by −26 meV when squeezed and by +25 meV when stretched, so dE/d ln V is 1.26 eV and dE/dP is −44.6 meV per GPa.", "The least direct gap changes by −20 meV when squeezed and by +19 meV when stretched, so its dE/d ln V is 0.98 eV and its dE/dP is −34.7 meV per GPa.", "The integral of the spin density's size, which is 0.35 μB per atom, changes by −0.20% when squeezed and by +0.18% when stretched, so d ln m/d ln V is 0.09.", "A slope of under 1 eV in the volume is within the method's error, so even its sign is unsure.", "The remaining notes are on the crystal's structure and ground state.", "The crystal's relaxation moved far from the starting structure.", "In its magnetic order, a distortion strains the crystal by up to 0.4% and shifts atoms by up to 0.02 Å, which is averaged out in the structure that is given."]}, "run_times": {"this_property": ["r²SCAN+rVV10 relaxation in a fixed cell, 11 runs (18 atoms, 96 k-points, spin-polarised): from 28 s (1 step) to 1.8 min (4 steps) on 16 vCPUs (AMD EPYC), summing to 8.8 min.", "r²SCAN+rVV10 single point with band energies, 3 runs (18 atoms, 96 k-points, spin-polarised): from 29 s (bands at 68 k-points) to 49 s (bands at 78 k-points) on 16 vCPUs (AMD EPYC), summing to 1.8 min.", "Together these used 2.8 vCPU-hours."]}}